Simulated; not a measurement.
{"formula": "CsAuPSeS2", "space_group": "C2/m", "property": "Mössbauer parameters", "of": {"nucleus": "197Au"}, "method": {"name": "r²SCAN+rVV10", "program": "dft", "known_error": "Those of linear gold(I) were 11 to 38% too small, and those of square-planar gold(III) up to 1.9 mm/s off, most of all where the measured one is near zero."}, "notes": ["Spin–orbit coupling is left out, which can move the gradients at and beside Au. In our tests it moved some heavy elements' by next to nothing, and Bi's in Bi₂Se₃ by over half.", "The line was fitted to shifts from −1.47 to +2.45 mm/s, so one outside that range may be further off.", "The remaining notes are on the crystal's structure and ground state.", "The gap in r²SCAN+rVV10 is typically 20 to 30% too narrow, by our tests."], "structure": {"cell": {"a": 12.534, "b": 7.245, "c": 7.954, "beta": 112.33}, "sites": [["Cs", "4i", 0.2057, 0, 0.7169], ["Au", "4g", 0, 0.2635, 0], ["P", "4i", 0.4681, 0, 0.346], ["Se", "4i", 0.284, 0, 0.2232], ["S", "8j", 0.0485, 0.262, 0.3088]], "relaxed_in": "r²SCAN+rVV10", "starting_structure": "a calculated one from the Open Quantum Materials Database"}, "values": {"sites": {"Au": {"isomer_shift_mm_per_s": null, "quadrupole_splitting_mm_per_s": -5.68, "Vzz_1e21_V_per_m2": -53.4, "asymmetry": 0.12, "Vzz_axis": "towards a neighbouring S"}}}, "ground_state": {"method": "r²SCAN+rVV10", "program": "dft", "energy_above_hull_meV_per_atom": 2, "magnetic_order": "none"}, "notes_on_the_results": {"notes": ["The parameters are for atoms at rest. Velocities are for the γ ray of 77.3 keV. The splitting has the sign of eQVzz, for the ground level's tabulated quadrupole moment Q of +547 mb (Stone, IAEA, INDC(NDS)-0833, 2021).", "At Au the isomer shift comes out as +2.51 mm/s.", "By Löwdin's projections in the DFT code, Au's d orbitals hold 9.67 electrons, and dxy + dx²−y² − (dxz + dyz)/2 − dz² is +0.25, with z along the axis of Vzz. These counts move charge from anions to cations, so they compare only between sites with like neighbours, and to about 0.03 electron. A positive imbalance makes Vzz more positive, but uneven p orbitals, which aren't counted, often outweigh it.", "The isomer shift is against a source in Pt, from the density at the nucleus by a straight line that is fitted to the measured shifts of 12 sites. It misses those by nearly a fifth of their range, so the shift isn't given as a value."]}, "run_times": {"this_property": ["r²SCAN+rVV10 single point with electric field gradients (12 atoms, 5×5×5 k-mesh): 20 s on 4 vCPUs (Intel Xeon).", "r²SCAN+rVV10 single point (12 atoms, 5×5×5 k-mesh): 12 s on 16 vCPUs (AMD EPYC).", "Together these used 4.5 vCPU-minutes."]}}